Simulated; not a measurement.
{"formula": "Ta2O3(SO3)2", "space_group": "P2_1/c", "property": "relaxed structure and formation energy", "method": {"name": "r²SCAN", "program": "dft", "known_error": "On oxides and halides in our tests, it missed measured formation enthalpies by 0.07 eV per atom and volumes by 1% on average. Its competing phases and elements may have used any of our builds. Put on one zero, their energies agreed within 0.13 meV per atom in nine of ten, but about one magnetic run in fifty ended in another state."}, "notes": ["A learned potential took the relaxation's first steps, and DFT finished it. No distortion of lower symmetry was looked for, except any that an order of spins or orbitals brings, so the crystal may be unstable against one.", "The values with spin–orbit coupling rest on a further run, with no atom moved. All the others leave it out.", "In our tests the cohesive energies of 22 transition metals missed by 0.4 eV per atom on average, and a compound carries its elements' errors in proportion.", "A label such as Ta1 counts that element's sites, in the structure's order.", "The formation energy is relative to bcc Ta, orthorhombic S₈ and O₂ molecules.", "Our list of phases has no other structure of this formula, so none was compared.", "The gap in r²SCAN is typically 20 to 30% too narrow, by our tests."], "structure": {"cell": {"a": 7.218, "b": 7.39, "c": 14.059, "beta": 103.8}, "sites": [["Ta", "4e", 0.0543, 0.2046, 0.9309], ["Ta", "4e", 0.3756, 0.0014, 0.6045], ["S", "4e", 0.1539, 0.6027, 0.81], ["S", "4e", 0.4351, 0.0714, 0.8416], ["O", "2a", 0, 0, 0], ["O", "2d", 0.5, 0, 0.5], ["O", "4e", 0.0862, 0.5875, 0.6979], ["O", "4e", 0.1258, 0.0901, 0.3449], ["O", "4e", 0.1626, 0.6594, 0.06], ["O", "4e", 0.2235, 0.1988, 0.5451], ["O", "4e", 0.2887, 0.065, 0.9035], ["O", "4e", 0.3106, 0.0436, 0.7352], ["O", "4e", 0.3711, 0.6242, 0.8225], ["O", "4e", 0.4862, 0.2288, 0.3389]], "relaxed_in": "r²SCAN", "before_relaxation": {"source": "a guess, made by putting other elements into another crystal's structure, and relaxing or resizing it with learned potentials", "space_group": "P2_1/c", "cell": {"a": 7.219, "b": 7.433, "c": 14.077, "beta": 103.8}, "sites": [["Ta", "4e", 0.0532, 0.2032, 0.9298], ["Ta", "4e", 0.3735, 0.0012, 0.6035], ["S", "4e", 0.1549, 0.6029, 0.8112], ["S", "4e", 0.4351, 0.075, 0.8399], ["O", "2a", 0, 0, 0], ["O", "2d", 0.5, 0, 0.5], ["O", "4e", 0.0873, 0.5908, 0.6987], ["O", "4e", 0.1247, 0.0893, 0.3445], ["O", "4e", 0.1633, 0.6612, 0.0587], ["O", "4e", 0.2209, 0.1967, 0.544], ["O", "4e", 0.2879, 0.0698, 0.9018], ["O", "4e", 0.31, 0.0474, 0.7338], ["O", "4e", 0.3719, 0.6219, 0.8233], ["O", "4e", 0.4868, 0.2267, 0.3375]]}}, "values": {"formation_energy_eV_per_atom": -2.18, "energy_above_hull_meV_per_atom": 0, "cohesive_energy_eV_per_atom": 5.83, "band_gap_eV": 3.0, "gap_is_direct": false, "least_direct_gap_eV": 3.04, "density_g_per_cm3": 5.2, "volume_Å3_per_atom": 14.01, "magnetic_order": "none", "formation_energy_with_spin_orbit_eV_per_atom": -2.177, "band_gap_with_spin_orbit_eV": 2.9, "least_direct_gap_with_spin_orbit_eV": 2.94, "dimensions_of_bonding": 3, "is_polar": false, "nearest_neighbours_Å": {"S–O": 1.52, "Ta–O": 1.89}, "neighbours": {"Ta1 and Ta2": "6 O at 1.89 to 2.09 Å [TaO₆ octahedron, uneven bonds, angles 81 to 104°]", "S1 and S2": "3 O at 1.52 to 1.56 Å", "O1, O2 and O5": "2 Ta at 1.89 to 1.93 Å (156 to 180° apart)", "O3, O4, O7, O8, O9 and O10": "1 S at 1.52 to 1.56 Å and 1 Ta at 2.03 to 2.09 Å (S–O–Ta 133 to 159°)", "O6": "2 Ta at 1.90 and 1.91 Å (148° apart)"}, "shortest_distances_of_other_pairs_Å": {"Ta–Ta": 3.66}, "lowest_mixture_of_other_formulas": [{"formula": "Ta8O13(SO4)8", "space_group": "R-3", "share_of_atoms": 0.751, "formation_energy_eV_per_atom": -2.09, "structure_is_by_analogy": true}, {"formula": "Ta2O5", "space_group": "C2/c", "share_of_atoms": 0.194, "formation_energy_eV_per_atom": -3.09, "structure_is_by_analogy": true}, {"formula": "S", "share_of_atoms": 0.055}], "energy_above_that_mixture_meV_per_atom": -12}, "notes_on_the_results": {"notes": ["The hull is built from a list of measured and predicted phases of these elements, in the same method. Most of those were relaxed by a learned potential and then loosely by DFT, which in a few left the potential's cell as it was. Where a further search of such a phase's structure and magnetic order ended lower and lowers the hull, that result counts.", "Through its 6 O, each Ta shares corners with 3 Ta (Ta–O–Ta 148 to 180°) and 3 S. Through its 3 O, each S shares corners with 3 Ta.", "The relaxed crystal is itself among the listed phases, one built by analogy with a form of Ta₂Te₂O₉.", "No moments survive from a start with parallel spins.", "The band gap is indirect, from a point near k = (0.08, 0.42, −0.36) to Γ. The least direct gap lies at Γ. Here k is in the reciprocal axes of the conventional cell."]}, "run_times": {"relaxation_and_ground_state": ["The learned potential PET-MAD, first guess at the structure, which DFT may not use (52 atoms): 19 s on 4 vCPUs (AMD EPYC).", "r²SCAN single point, 2 runs (52 atoms): 23 s (18 k-points, spin-polarised) and 23 s (60 k-points) on 16 vCPUs (AMD EPYC).", "r²SCAN single point (52 atoms, 12 k-points): 19 s on 4 vCPUs (AMD EPYC).", "r²SCAN relaxation (52 atoms, 18 k-points, 6 steps): 18 s on 16 vCPUs (AMD EPYC).", "r²SCAN single point with band energies, 3 runs (52 atoms, 18 k-points): from 16 s (bands at 15 k-points) to 42 s (bands at 60 k-points) on 16 vCPUs (AMD EPYC), summing to 77 s.", "r²SCAN+SOC single point with band energies (52 atoms, 12 k-points, bands at 13 k-points): 41 s on 16 vCPUs (AMD EPYC).", "Together these used 51 vCPU-minutes."]}}